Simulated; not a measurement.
{"formula": "SrMgCuGa2", "space_group": "Imm2", "property": "relaxed structure and formation energy", "method": {"name": "r²SCAN", "program": "dft", "known_error": "On alloys and other crystals with few anions or none in our tests, it missed measured formation enthalpies by 0.05 eV per atom and volumes by 1.5% on average. Its competing phases and elements may have used any of our builds. Put on one zero, their energies agreed within 0.13 meV per atom in nine of ten, but about one magnetic run in fifty ended in another state."}, "notes": ["A learned potential took the relaxation's first steps, and DFT finished it. No distortion of lower symmetry was looked for, except any that an order of spins or orbitals brings, so the crystal may be unstable against one.", "The hull is built from a list of measured and predicted phases of these elements, in the same method. Most of those were relaxed by a learned potential and then loosely by DFT, which in a few left the potential's cell as it was.", "In our tests the cohesive energies of 22 transition metals missed by 0.4 eV per atom on average, and a compound carries its elements' errors in proportion.", "The states at the Fermi level are averaged over about 0.1 eV.", "A label such as Ga1 counts that element's sites, in the structure's order.", "The formation energy is relative to fcc Sr (ferromagnetic in r²SCAN, unlike the real metal; the moments lower that metal by about 8 meV per Sr atom), hcp Mg, fcc Cu and α-Ga.", "Our list of phases has no other structure of this formula, so none was compared."], "structure": {"cell": {"a": 4.324, "b": 4.382, "c": 11.047}, "sites": [["Sr", "2a", 0, 0, 0], ["Mg", "2b", 0, 0.5, 0.2478], ["Cu", "2a", 0, 0, 0.6161], ["Ga", "2a", 0, 0, 0.3932], ["Ga", "2b", 0, 0.5, 0.7443]], "relaxed_in": "r²SCAN", "before_relaxation": {"source": "a calculated one from the Alexandria database", "space_group": "Imm2", "cell": {"a": 4.353, "b": 4.359, "c": 11.35}, "sites": [["Sr", "2a", 0, 0, 0], ["Mg", "2b", 0, 0.5, 0.2461], ["Cu", "2a", 0, 0, 0.6146], ["Ga", "2a", 0, 0, 0.3944], ["Ga", "2b", 0, 0.5, 0.7442]]}}, "values": {"formation_energy_eV_per_atom": -0.334, "energy_above_hull_meV_per_atom": 78, "cohesive_energy_eV_per_atom": 2.95, "band_gap_eV": 0.0, "states_at_fermi_level_per_eV_per_atom": 0.46, "unenhanced_sommerfeld_coefficient_mJ_per_K2_per_mol_of_atoms": 1.07, "density_g_per_cm3": 5.0, "volume_Å3_per_atom": 20.93, "magnetic_order": "none", "dimensions_of_bonding": 3, "is_polar": true, "nearest_neighbours_Å": {"Cu–Ga": 2.46, "Mg–Cu": 2.61, "Sr–Ga": 3.3}, "neighbours": {"Sr": "8 Ga (4 at 3.30, 2 at 3.46 and 2 at 3.57 Å), 4 Cu at 3.33 Å and 4 Mg (2 at 3.51 and 2 at 3.53 Å)", "Mg": "2 Cu at 2.61 Å, 6 Ga (2 at 2.72 and 4 at 3.08 Å) and 4 Sr (2 at 3.51 and 2 at 3.53 Å) [distorted cuboctahedron]", "Cu": "3 Ga (1 at 2.46 and 2 at 2.61 Å), 2 Mg at 2.61 Å and 4 Sr at 3.33 Å", "Ga1": "1 Cu at 2.46 Å, 2 Ga at 2.72 Å, 2 Mg at 2.72 Å and 4 Sr at 3.30 Å", "Ga2": "2 Cu at 2.61 Å, 2 Ga at 2.72 Å, 4 Mg at 3.08 Å and 4 Sr (2 at 3.46 and 2 at 3.57 Å) [distorted cuboctahedron]"}, "lowest_mixture_of_other_formulas": [{"formula": "SrGa2", "space_group": "P6/mmm", "share_of_atoms": 0.4, "formation_energy_eV_per_atom": -0.602, "structure_is_from": "the Materials Project"}, {"formula": "Mg2Cu3Ga", "space_group": "P6_3/mmc", "share_of_atoms": 0.4, "formation_energy_eV_per_atom": -0.238, "structure_is_from": "Alexandria"}, {"formula": "SrMgGa", "space_group": "P4/nmm", "share_of_atoms": 0.2, "formation_energy_eV_per_atom": -0.382, "structure_is_from": "Alexandria"}], "energy_above_that_mixture_meV_per_atom": 78}, "notes_on_the_results": {"notes": ["No moments survive from a start with parallel spins."]}, "run_times": {"relaxation_and_ground_state": ["The learned potential PET-MAD, first guess at the structure, which DFT may not use (5 atoms): 10 s on 4 vCPUs (AMD EPYC).", "r²SCAN single point, 4 runs (5 atoms): from 7 s (288 k-points, light settings) to 18 s (864 k-points) on 4 vCPUs (AMD EPYC), summing to 47 s.", "r²SCAN relaxation (5 atoms, 432 k-points, 6 steps): 20 s on 4 vCPUs (AMD EPYC).", "r²SCAN relaxation (5 atoms, 864 k-points, 4 steps): 10 s on 16 vCPUs (AMD EPYC).", "r²SCAN single point with band energies (5 atoms, 480 k-points, bands at 327 k-points): 22 s on 4 vCPUs (AMD EPYC).", "Together these used 9.3 vCPU-minutes."]}}